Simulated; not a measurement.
{"material": "amorphous As₁₈Se₈₂", "family": "selector and phase-change alloys", "design": {"base": "Se", "second": "As", "second_percent": 18, "third": null, "third_percent": 0, "fourth": null, "fourth_percent": 0}, "nominal_atomic_percent": {"As": 18.0, "Se": 82.0}, "method": "One cell of this glass, which learned potentials quenched from the melt and DFT then relaxed. One cell's values scatter about the glass's. The melts were cooled under a load, which was chosen to bring six trial glasses near their measured densities. So fast a quench leaves more disorder than a real glass has, and the composition may really crystallise or unmix. VASP then calculated the cells in r²SCAN+rVV10 at one k-point, without spin. A learned potential proposes how the ions follow a strain or a field, and directions in which it slides are pinned. That can leave one cell's modulus a fifth too high. The moduli are Voigt's averages, an upper bound. Neighbours are counted within 0.4 Å of the sum of their covalent radii but not across four-membered rings, and their means are over the atoms. The mean bond length averages each kind of bond's median. The formation energy is from the elements' crystals and molecules, with no correction. The electrons' responses are plain r²SCAN's. The spectrum is of independent electrons on a finer mesh, with the empty bands raised by HSE06's shift. Tauc's line is fitted where α is 100,000 to 400,000 per cm. The index is at 1550 nm, from that spectrum alone. The index leaves out the defects' absorption, below the Tauc gap or under 0.25 eV in r²SCAN. A nearly gapless cell's index can be a fifth from the others'.", "check_against_measurements": {"summary": "Against measurements on chalcogenide films and glasses, this method's mean error, and its root-mean-square error in a change, were: density 3% low and 4% (32 cases, and 1 with no value); Young's modulus 14% low and 20% (32 cases); index 7% high and 11% (18 cases); dielectric constant κ 4% high and 24% (8 cases, and 2 with no value); Tauc gap 22% low and 29% (27 cases). Over amorphous materials of all sorts, they were 1% high and 2% for 50 bond lengths, and 1% high and 13% for 53 coordination numbers. Between like materials the Tauc gap did no better than predicting no change. There were too few cases to judge dielectric constant κ. No formation energy or thermal conductivity was compared.", "properties": {"density": {"bar": "met", "least_change_taken_as_resolved": "10%"}, "Young's modulus": {"bar": "missed, with an error in a change of 20%, against a bar of 13% and 44% for predicting no change", "least_change_taken_as_resolved": "22%"}, "refractive index": {"bar": "missed, with an error in a change of 11%, against a bar of 3.5% and 22% for predicting no change", "least_change_taken_as_resolved": "13%"}, "mean bond length": {"bar": "missed, with an error in a change of 2.7% among films, against a bar of 2% and 22% for predicting no change", "least_change_taken_as_resolved": "4%"}, "mean coordination number": {"bar": "missed, with an error in a change of 13% (15% among films), against a bar of 10% and 69% for predicting no change", "least_change_taken_as_resolved": "17%"}}, "failed": {"Tauc gap, between like materials": "an error in a change of 29%, against a bar of 9% and 24% for predicting no change"}}, "atoms_in_the_cell": {"As": 18, "Se": 82}, "density_g_per_cm3": 4.268, "youngs_modulus_gpa": 12.358, "mean_coordination": 2.16, "mean_bond_length_angstrom": 2.392, "formation_energy_ev_per_atom": 0.042, "bulk_modulus_gpa": 11.83, "shear_modulus_gpa": 4.66, "failures": [], "structure_from_the_learned_potential": {"cubic_cell_side_angstrom": 14.602, "positions_angstrom": {"As": [[5.391, 12.858, 5.489], [1.843, 12.747, 12.47], [2.58, 6.556, 6.225], [5.392, 1.187, 13.427], [0.511, 10.159, 0.398], [14.207, 9.672, 3.479], [4.444, 12.553, 9.126], [8.623, 10.989, 1.696], [1.798, 3.976, 11.514], [10.473, 4.084, 14.469], [1.294, 6.659, 14.072], [6.954, 3.354, 3.782], [10.393, 5.696, 7.47], [14.35, 0.835, 11.218], [4.465, 4.621, 8.657], [9.133, 7.527, 0.782], [1.833, 3.488, 1.124], [13.322, 6.803, 6.072]], "Se": [[10.593, 3.308, 7.965], [7.854, 8.123, 5.505], [0.159, 5.211, 0.982], [0.835, 4.01, 9.189], [1.998, 13.042, 6.729], [5.964, 14.392, 8.399], [3.444, 3.662, 4.126], [12.226, 9.698, 10.7], [13.344, 1.463, 0.851], [7.296, 1.762, 0.255], [13.767, 1.915, 3.067], [8.876, 6.636, 4.016], [3.76, 6.894, 8.282], [6.179, 11.066, 4.092], [10.851, 5.91, 1.396], [2.85, 14.457, 11.359], [10.172, 9.17, 2.214], [13.258, 7.101, 3.624], [8.838, 4.417, 4.838], [9.972, 8.138, 13.155], [4.696, 10.78, 12.389], [4.582, 6.739, 0.681], [12.004, 6.219, 9.221], [12.435, 4.773, 3.931], [2.628, 3.219, 7.937], [8.418, 11.805, 3.943], [5.96, 12.852, 1.133], [8.847, 11.257, 12.155], [2.52, 14.011, 1.012], [0.671, 7.727, 7.116], [0.688, 6.088, 11.777], [1.764, 9.539, 2.388], [2.586, 10.189, 9.327], [8.649, 12.064, 8.196], [7.127, 4.088, 0.423], [3.892, 0.909, 2.104], [12.235, 4.843, 13.038], [10.645, 10.341, 13.492], [5.368, 11.266, 7.29], [5.547, 7.315, 13.269], [13.846, 1.443, 7.607], [5.348, 3.84, 5.517], [6.224, 13.498, 13.504], [8.011, 4.459, 10.004], [5.487, 8.568, 2.034], [13.881, 11.216, 5.266], [3.816, 11.958, 1.363], [12.513, 8.477, 8.72], [10.479, 12.999, 9.301], [3.357, 4.207, 14.09], [13.342, 11.098, 1.743], [14.327, 9.692, 11.708], [4.125, 4.507, 11.008], [10.753, 13.971, 2.805], [11.765, 3.536, 11.14], [9.968, 12.852, 0.881], [3.1, 12.736, 4.667], [6.835, 1.615, 11.55], [13.922, 8.138, 14.413], [0.836, 1.725, 14.34], [3.008, 1.371, 4.267], [8.22, 6.182, 8.446], [8.518, 4.918, 13.318], [5.18, 7.385, 3.995], [3.413, 8.544, 5.114], [5.335, 1.597, 9.726], [9.547, 13.33, 11.463], [12.539, 0.376, 5.976], [13.969, 14.413, 4.223], [0.94, 11.385, 10.417], [13.972, 4.519, 5.734], [7.759, 1.216, 4.562], [6.029, 11.324, 10.548], [11.996, 1.297, 11.772], [14.132, 14.223, 9.115], [8.36, 2.739, 8.452], [9.734, 1.418, 3.17], [1.05, 10.888, 6.909], [14.074, 13.463, 12.547], [3.995, 8.567, 11.966], [9.863, 8.888, 6.63], [8.883, 9.738, 8.552]]}}, "structure_relaxed_by_dft": {"cubic_cell_side_angstrom": 14.492, "positions_angstrom": {"As": [[5.381, 12.767, 5.461], [1.83, 13.193, 12.854], [2.273, 6.515, 5.797], [5.313, 1.178, 13.509], [0.968, 10.17, 0.327], [13.756, 9.633, 2.903], [4.521, 12.542, 9.167], [8.676, 11.054, 1.563], [2.03, 3.965, 11.84], [10.489, 4.227, 14.39], [1.239, 6.737, 14.066], [7.035, 3.309, 3.929], [10.098, 5.902, 7.407], [14.09, 0.951, 10.911], [3.554, 4.469, 8.43], [9.527, 7.767, 0.473], [1.71, 3.503, 1.219], [13.21, 5.98, 6.29]], "Se": [[10.422, 3.491, 7.787], [8.084, 8.152, 5.278], [0.214, 5.4, 1.316], [14.414, 3.404, 8.848], [1.994, 12.741, 6.704], [6.073, 14.33, 8.568], [3.639, 3.494, 4.828], [12.362, 10.056, 9.654], [13.226, 1.428, 1.095], [7.314, 1.83, 0.314], [14.244, 1.461, 3.195], [8.556, 6.661, 3.564], [2.064, 6.312, 8.202], [6.463, 10.949, 4.279], [11.152, 6.152, 1.218], [2.859, 0.208, 11.55], [10.465, 9.418, 1.963], [12.004, 6.097, 4.297], [9.044, 4.549, 4.492], [10.548, 8.298, 12.756], [4.671, 10.912, 12.582], [4.494, 6.822, 0.908], [11.079, 6.596, 9.538], [13.206, 3.775, 3.659], [2.008, 2.539, 8.46], [8.557, 11.958, 3.799], [5.974, 12.868, 1.268], [8.822, 11.235, 11.818], [2.516, 13.985, 1.342], [0.251, 7.75, 5.567], [0.649, 5.968, 11.862], [1.685, 9.426, 2.512], [2.532, 9.928, 9.217], [8.728, 12.032, 7.854], [7.121, 4.152, 0.519], [3.88, 0.963, 2.457], [12.218, 4.857, 12.832], [10.808, 10.572, 13.031], [5.407, 11.249, 7.334], [5.266, 7.363, 13.299], [13.252, 0.872, 7.278], [5.725, 3.538, 5.933], [6.29, 13.446, 13.506], [7.782, 4.668, 9.805], [5.383, 8.606, 2.262], [13.54, 10.808, 5.008], [3.867, 11.904, 1.481], [12.777, 7.984, 8.633], [10.419, 13.139, 9.025], [3.262, 4.131, 13.946], [13.69, 11.486, 1.301], [13.958, 9.901, 11.398], [4.051, 4.76, 10.762], [10.811, 13.981, 2.554], [11.641, 3.697, 10.843], [9.842, 12.979, 0.638], [3.109, 12.326, 4.674], [6.643, 1.874, 11.634], [13.943, 8.321, 14.248], [0.618, 1.951, 14.229], [3.047, 1.239, 4.717], [7.773, 6.158, 7.975], [8.495, 4.987, 13.268], [5.306, 7.347, 4.241], [3.725, 8.43, 5.619], [5.283, 1.719, 9.708], [9.33, 13.372, 11.149], [12.006, 13.907, 5.933], [13.547, 13.112, 4.329], [1.218, 11.285, 10.669], [14.33, 3.836, 5.743], [8.142, 1.284, 4.623], [5.918, 11.12, 10.594], [11.732, 1.398, 11.35], [13.986, 13.916, 9.028], [8.278, 2.795, 8.508], [9.903, 1.581, 3.027], [1.334, 10.548, 7.272], [13.978, 13.581, 12.516], [3.623, 8.801, 12.361], [10.234, 9.05, 6.02], [9.346, 9.746, 8.049]]}}, "run_times": ["melt and quench on a learned NEP in LAMMPS, and an anneal on PET-MAD-S 1.6, 6 runs (100 atoms): 701 to 837 s each on 4 vCPUs (Intel Xeon).", "r²SCAN+rVV10 relaxation in VASP, 6 runs (100 atoms): 548 to 2,835 s each on 16 vCPUs (AMD EPYC, Intel Xeon).", "r²SCAN response to a field in VASP, 4 runs (100 atoms): 1,066 to 1,596 s each on 16 vCPUs (Intel Xeon).", "r²SCAN+rVV10 force constants in VASP, 4 runs (100 atoms): 445 to 817 s each on 16 vCPUs (AMD EPYC, Intel Xeon).", "r²SCAN+rVV10 elastic constants in VASP, 6 runs (100 atoms): 660 to 1,261 s each on 16 vCPUs (AMD EPYC, Intel Xeon).", "HSE06 levels in VASP, 4 runs (100 atoms): 152 to 250 s each on 16 vCPUs (AMD EPYC, Intel Xeon).", "r²SCAN optical spectrum in VASP, 4 runs (100 atoms): 513 to 660 s each on 16 vCPUs (AMD EPYC, Intel Xeon)."]}